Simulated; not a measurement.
{"formula": "Rb4CePa3O12", "space_group": "Im-3m", "property": "Bader charges", "method": {"name": "r²SCAN, with Bader's analysis of the density", "program": "our DFT code", "known_error": "In our tests on over 100 crystals, our DFT code's and VASP's mean charges of an element differed by 0.01 e in the median, and by about 0.3 e at most, in perchlorates, where our DFT code's match a calculation with all the electrons."}, "notes": ["A Bader charge is not an oxidation state: in a salt it's usually smaller, and in an alloy it also counts how the atoms share the space.", "Our own script averages the atoms' charges, and gives any maximum of the density on a bond between two like atoms of a non-metal or metalloid to those atoms.", "Electrons between the atoms, as in an electride, count as an atom's unless the density has a maximum there.", "The values leave out spin–orbit coupling.", "The remaining notes are on the crystal's structure and ground state.", "Few compounds of Pa have been made, so a missing competing phase is likelier than usual.", "r²SCAN leaves the 4f electron of trivalent Ce at the Fermi level, which can make an insulator a metal. A partly filled 4f shell has several states in r²SCAN, and a calculation can end in one that is up to 0.1 eV per atom above the lowest."], "caution": "The crystal's structure or ground state is in some doubt; see the notes after the results.", "values": {"mean_charges_e": {"Rb": 0.84, "Ce": 2.38, "Pa": 2.95, "O": -1.22}, "mean_basin_volumes_Å3": {"Rb": 22.9, "Ce": 15.8, "Pa": 15.5, "O": 15.3}}, "structure": {"cell": {"a": 8.773}, "sites": [["Rb", "8c", 0.25, 0.25, 0.25], ["Ce", "2a", 0, 0, 0], ["Pa", "6b", 0, 0.5, 0.5], ["O", "12d", 0.25, 0, 0.5], ["O", "12e", 0.2572, 0, 0]], "relaxed_in": "r²SCAN", "starting_structure": "a calculated one from the Alexandria database"}, "ground_state": {"method": "r²SCAN", "program": "our DFT code", "energy_above_hull_meV_per_atom": 40, "magnetic_order": "none"}, "notes_on_the_results": {"notes": ["The remaining notes are on the crystal's structure and ground state.", "The ground state's Fermi level lies about 0.2 eV below a gap of about 2.1 eV, with 1 hole between them for every 20 atoms. A functional without exact exchange, or a high symmetry, can spread out a carrier that the real crystal traps.", "Spin–orbit coupling takes the ground state's density of states at the Fermi level from 0.39 to 0.21 per eV per atom."]}, "run_times": {"this_property": ["Our DFT code, r²SCAN single point with Bader charges (20 atoms, 7×7×7 k-mesh): 63 s on 4 vCPUs (Intel Xeon)."]}}